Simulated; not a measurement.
{"formula": "C19H14Cl2O2", "space_group": "P-1", "property": "band gap", "method": {"name": "HSE06, without phonons or spin–orbit coupling, but for the values that name the coupling", "program": "dft", "known_error": "In our tests on crystals of molecules or rare-gas atoms, HSE06's gap was 2 to 4.6 eV narrower than our G₀W₀'s and 3.8 narrower than one measured band gap, though 0.3 above one edge of absorption."}, "notes": ["Coordinates of k are in the reciprocal axes of the conventional cell."], "values": {"band_gap_eV": 4.45, "gap_type": "indirect, but nearly direct", "valence_top_at": "Γ", "conduction_bottom_at": "zone-boundary point k = (0, 0.5, 0)", "least_direct_gap_eV": 4.46, "least_direct_gap_at": "Γ", "band_gap_with_spin_orbit_eV": 4.45}, "structure": {"cell": {"a": 8.306, "b": 9.639, "c": 11.099, "alpha": 86.39, "beta": 71.69, "gamma": 65.38}, "sites": [["C", "2i", 0.0042, 0.1378, 0.1086], ["C", "2i", 0.079, 0.0078, 0.1701], ["C", "2i", 0.1057, 0.1536, 0.9865], ["C", "2i", 0.1322, 0.6001, 0.018], ["C", "2i", 0.1607, 0.478, 0.1029], ["C", "2i", 0.1554, 0.1334, 0.5391], ["C", "2i", 0.1787, 0.3755, 0.1724], ["C", "2i", 0.2102, 0.1585, 0.6385], ["C", "2i", 0.2194, 0.9875, 0.4841], ["C", "2i", 0.2532, 0.8946, 0.1076], ["C", "2i", 0.2834, 0.0395, 0.9234], ["C", "2i", 0.3178, 0.5178, 0.6848], ["C", "2i", 0.3301, 0.0365, 0.6863], ["C", "2i", 0.3394, 0.8641, 0.5306], ["C", "2i", 0.3554, 0.9095, 0.9855], ["C", "2i", 0.3935, 0.8882, 0.6314], ["C", "2i", 0.3936, 0.0622, 0.7929], ["C", "2i", 0.4179, 0.3793, 0.3708], ["C", "2i", 0.4394, 0.5624, 0.6576], ["H", "2i", 0.0005, 0.9952, 0.2651], ["H", "2i", 0.1325, 0.7747, 0.842], ["H", "2i", 0.1327, 0.5594, 0.928], ["H", "2i", 0.1558, 0.2731, 0.6818], ["H", "2i", 0.1768, 0.9685, 0.4062], ["H", "2i", 0.1947, 0.2854, 0.2347], ["H", "2i", 0.2436, 0.6397, -0.0028], ["H", "2i", 0.207, 0.4818, 0.7116], ["H", "2i", 0.3102, 0.4474, 0.3284], ["H", "2i", 0.3513, 0.3858, 0.4739], ["H", "2i", 0.3876, 0.7506, 0.4871], ["H", "2i", 0.3837, 0.1788, 0.7923], ["H", "2i", 0.4594, 0.0153, 0.2254], ["H", "2i", 0.4924, 0.8201, 0.9392], ["O", "2i", 0.0451, 0.2782, 0.9202], ["O", "2i", 0.4896, 0.2264, 0.3169], ["Cl", "2i", 0.0009, 0.2889, 0.4839], ["Cl", "2i", 0.3472, 0.7305, 0.1841]], "relaxed_in": "r²SCAN+rVV10", "starting_structure": "a measured one from the Crystallography Open Database"}, "ground_state": {"method": "r²SCAN+rVV10", "program": "dft", "energy_above_hull_meV_per_atom": 346, "band_gap_eV": 3.65, "magnetic_order": "none"}, "notes_on_the_results": {"notes": ["Spin–orbit coupling doesn't change the gap in r²SCAN on this structure, and so is taken not to change HSE06's."]}, "run_times": {"this_property": ["HSE06 single point with band energies (74 atoms, 12 k-points, bands at 6 k-points): 45 s on 32 vCPUs (Intel Xeon).", "r²SCAN single point, 2 runs (74 atoms): 6 s (18 k-points) and 47 s (60 k-points) on 16 vCPUs.", "r²SCAN single point with band energies, 2 runs (74 atoms, 18 k-points): 27 s (bands at 14 k-points) and 72 s (bands at 68 k-points) on 16 vCPUs (Intel Xeon).", "r²SCAN+SOC single point with band energies (74 atoms, 18 k-points, with a search for the band edges over many further k-points): 64 s on 16 vCPUs (Intel Xeon).", "Together these used 82 vCPU-minutes.", "Of these, the runs added for a study of the band edges with spin–orbit coupling (methods run: r²SCAN, r²SCAN+SOC) used 58 vCPU-minutes.", "A calculation may also rest on runs that weren't added for it."]}}